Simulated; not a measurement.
{"material": "R-3m Pt₃Te₄(0001) on P4/mmm BaNb₇O₉(001)", "family": "joints between two conductors", "design": {"substrate": "BaNb7O9", "film": "Pt3Te4", "fit": 1}, "method": "One abrupt interface between two stoichiometric slabs in vacuum, at 0 K, with the film strained to the substrate. Indices are on the axes of each space group's standard setting. Each crystal was relaxed beforehand in r²SCAN+rVV10 in VASP. The learned potential PET-MAD ranked its faces and endings, and with D3 chose the arrangement, and but for magnetic metals and some other magnets set the film's thinning and inner displacements and each slab's far face, which DFT holds as they are. r²SCAN+rVV10 in our DFT code (PAW, 480 eV, dipole correction) relaxed up to 6 Å on each side of the interface, and the same atoms of each slab alone, for up to three pairs of endings. The values are those of the pair with the highest work of separation less the cost of its two cuts, which is the potential's less what the bare slabs gain in DFT.", "check_against_measurements": {"summary": "The works were compared with published values for 30 pairs. The 6 pairs of solid elements, whose values rest on estimated surface energies, were 0.27 J/m² off (root mean square), but the 24 of a metal on a carbide, nitride or boride, mostly measured as liquid drops and then raised by 28% (the median by which the solid metals' calculated surface energies exceed their liquids' measured surface tensions), were 1.3 J/m² too high on average, and their differences hardly beat predicting none (1.15 against 1.26 J/m²). The work functions of 41 faces, nearly all of elements, were 0.31 eV off, and 0.11 eV too low on average. Works between other compounds, and the distance, are unchecked. About a fifth of the library was added after this comparison: most of its magnets, ordered alloys and semimetals, every crystal of over 24 atoms, and those with Pr, Nd or a noble gas.", "properties": {"work of separation": {"bar": "missed, with an error in a change of 1.18 J/m², against a bar of 0.45 and 1.44 for predicting no change", "least_change_taken_as_resolved": "1.45 J/m²"}, "contact potential": {"bar": "missed, with an error in a change of 0.41 eV, against a bar of 0.30 and 0.82 for predicting no change", "least_change_taken_as_resolved": "0.45 eV"}}}, "warnings": ["Nothing tests how far the two crystals would react in time, or whether this interface could be grown. Other faces, endings or oxygen contents can give very different values."], "substrate": {"formula": "BaNb7O9", "space_group": "P4/mmm", "lattice_lengths_A": [4.191, 4.191, 12.408], "face": "(001)", "cells_in_the_ending": 1, "outer_planes_before_relaxing": "BaO, NbO₂ at 2.0 Å", "on_the_relaxed_bare_face": "each element's outermost atom lies at a depth of 0.0 Å for O, 0.1 Å for Ba and 2.1 Å for Nb", "bare_work_function_eV": 1.21}, "film": {"formula": "Pt3Te4", "space_group": "R-3m", "lattice_lengths_A": [3.997, 3.997, 36.232], "face": "(0001)", "cells_in_the_ending": 1, "outer_planes_before_relaxing": "Te, Pt at 1.2 Å, Pt at 2.7 Å", "on_the_relaxed_bare_face": "each element's outermost atom lies at a depth of 0.0 Å for Te and 1.1 Å for Pt", "note": "The lattice lengths are the unstrained crystal's, and the bare levels the strained film's.", "bare_work_function_eV": 4.81}, "fit": "6 cells of Pt₃Te₄(0001) on 5 of BaNb₇O₉(001), with [1-210] along [100], in 87.8 Å² and 127 atoms; the film is strained by +4.9% and +0.9% in the plane and −3.5% along its normal", "values": {"work_of_separation_J_per_m2": 0.89, "shortest_distance_across_A": 3.37, "contact_potential_eV": 3.6}, "standard_errors": {"work_of_separation_J_per_m2": 0.01, "contact_potential_eV": 0.91, "shortest_distance_across_A": 0.22}, "definitions": {"work_of_separation_J_per_m2": "The energy to part the interface into two relaxed slabs, with the film still strained.", "shortest_distance_across_A": "The shortest distance between an atom of the substrate and one of the film.", "contact_potential_eV": "The film's work function less the substrate's, on the bare faces that join.", "standard_errors": "Rough allowances for tied endings, a field in a slab, charge in r²SCAN's bands or a semimetal's gap on the k-mesh. They aren't statistical, and leave out the method's own error."}, "search": ["the learned potential PET-MAD, with D3's dispersion, relaxed 32 placings of 4 pairs of endings, and has a work of separation of 0.86 J/m² for this one", "BaNb₇O₉ ends, before relaxing and in one cell of its face, in BaO, NbO₂ at 2.0 Å", "Pt₃Te₄ ends, before relaxing and in one cell of its face, in Te, Pt at 1.2 Å, Pt at 2.7 Å"], "other_endings": ["in the same DFT with BaNb₇O₉ ending in NbO₂, Nb₂O at 2.1 Å, which ranks 0.01 J/m² behind: contact potential +1.78 eV and work of separation 0.87 J/m², with a bare work function of 3.03 eV for BaNb₇O₉ and Te–Nb nearest across (its joined cell's furthest atom, of Te, moved 0.22 Å)", "in the same DFT with Pt₃Te₄ ending in Te, Pt at 1.4 Å, Te at 2.8 Å, which ranks 0.12 J/m² behind: contact potential +3.49 eV and work of separation 0.77 J/m², with a bare work function of 4.71 eV for Pt₃Te₄ and Te–O nearest across (its joined cell's furthest atom, of Ba, moved 0.17 Å)", "another pair of endings ties with the first, in this ranking or in the potential's alone, so its values could have come first"], "bonding": "shortest distance across 3.37 Å (Te–O, the film's atom first); contacts within 1.17 times their covalent radii and 0.7 Å of both atoms' shortest: Te–Ba 10.2 per nm² at 3.43–4.02 Å", "structure": {"cell_A": [[4.191, 0.0, 0.0], [0.0, 20.956, 0.0], [0.0, 0.0, 35.84]], "symbols": "O O Nb Nb Nb O Nb O O O Nb Nb Nb O O Ba O O O Nb Nb Nb O Nb O O O Nb Nb Nb O O Ba O O O Nb Nb Nb O Nb O O O Nb Nb Nb O O Ba O O O Nb Nb Nb O Nb O O O Nb Nb Nb O O Ba O O O Nb Nb Nb O Nb O O O Nb Nb Nb O O Ba O Te Pt Te Te Pt Pt Te Te Pt Te Te Pt Pt Te Te Pt Te Te Pt Pt Te Te Pt Te Te Pt Pt Te Te Pt Te Te Pt Pt Te Te Pt Te Te Pt Pt Te", "substrate_atoms": 85, "positions_from_the_learned_potential_A": [[4.19, 2.1, 6.59], [2.08, 0.01, 6.58], [2.09, 2.11, 6.71], [4.19, 2.1, 8.61], [2.09, 20.95, 8.61], [4.19, 0.0, 8.78], [2.09, 2.1, 10.84], [4.19, 2.1, 10.8], [2.09, 0.0, 10.8], [4.19, 0.0, 12.88], [0.01, 2.1, 12.93], [2.09, 20.95, 12.94], [2.06, 2.1, 14.96], [4.15, 2.09, 15.02], [2.1, 0.0, 15.03], [4.17, 0.06, 17.08], [1.97, 2.1, 16.91], [4.19, 6.29, 6.59], [2.08, 4.2, 6.58], [2.09, 6.3, 6.71], [4.19, 6.29, 8.61], [2.09, 4.18, 8.61], [4.19, 4.19, 8.78], [2.09, 6.29, 10.84], [4.19, 6.29, 10.8], [2.09, 4.2, 10.8], [4.19, 4.19, 12.87], [0.01, 6.29, 12.94], [2.1, 4.19, 12.93], [2.14, 6.29, 14.98], [0.04, 6.27, 15.03], [2.1, 4.19, 15.02], [4.07, 4.17, 17.08], [2.2, 6.29, 16.95], [4.19, 10.48, 6.59], [2.08, 8.39, 6.58], [2.09, 10.49, 6.71], [4.19, 10.48, 8.61], [2.09, 8.37, 8.61], [4.19, 8.39, 8.78], [2.09, 10.48, 10.84], [4.19, 10.48, 10.8], [2.09, 8.39, 10.8], [4.19, 8.38, 12.88], [0.02, 10.48, 12.93], [2.1, 8.37, 12.93], [2.07, 10.46, 14.98], [4.15, 10.48, 15.01], [2.09, 8.38, 15.03], [0.45, 8.28, 17.31], [1.95, 10.56, 16.93], [4.19, 14.67, 6.59], [2.08, 12.58, 6.58], [2.09, 14.68, 6.71], [4.19, 14.67, 8.61], [2.09, 12.57, 8.61], [4.19, 12.58, 8.78], [2.09, 14.67, 10.84], [4.19, 14.67, 10.8], [2.09, 12.58, 10.8], [4.17, 12.58, 12.88], [0.02, 14.67, 12.93], [2.08, 12.56, 12.93], [2.07, 14.68, 14.99], [4.16, 14.67, 15.02], [2.08, 12.58, 15.01], [4.12, 12.55, 16.97], [1.95, 14.62, 16.92], [4.19, 18.86, 6.59], [2.08, 16.77, 6.58], [2.09, 18.87, 6.71], [4.19, 18.86, 8.61], [2.09, 16.76, 8.61], [4.19, 16.77, 8.78], [2.09, 18.86, 10.84], [4.19, 18.86, 10.8], [2.09, 16.77, 10.8], [4.19, 16.77, 12.88], [0.01, 18.86, 12.94], [2.1, 16.76, 12.94], [2.13, 18.86, 14.98], [0.04, 18.87, 15.03], [2.09, 16.77, 15.03], [0.29, 16.85, 17.21], [2.16, 18.85, 16.95], [2.84, 2.35, 29.26], [0.74, 3.49, 27.92], [0.74, 1.14, 26.59], [2.85, 2.28, 23.87], [0.75, 3.38, 22.68], [2.85, 4.52, 21.26], [2.89, 2.13, 20.12], [0.74, 19.81, 29.26], [2.84, 20.95, 27.92], [2.84, 18.6, 26.59], [0.78, 19.76, 23.93], [2.87, 20.87, 22.73], [0.77, 1.02, 21.27], [0.74, 19.55, 20.2], [2.84, 16.32, 29.26], [0.74, 17.46, 27.92], [0.74, 15.11, 26.59], [2.83, 16.24, 23.97], [0.73, 17.37, 22.8], [2.84, 18.48, 21.37], [2.79, 16.12, 20.23], [0.74, 12.83, 29.26], [2.84, 13.97, 27.92], [2.84, 11.61, 26.59], [0.73, 12.73, 23.97], [2.82, 13.87, 22.8], [0.71, 15.01, 21.38], [0.76, 12.64, 20.29], [2.84, 9.34, 29.26], [0.74, 10.47, 27.92], [0.74, 8.12, 26.59], [2.84, 9.22, 23.93], [0.74, 10.36, 22.78], [2.85, 11.52, 21.38], [2.8, 9.18, 20.2], [0.74, 5.84, 29.26], [2.84, 6.98, 27.92], [2.84, 4.63, 26.59], [0.74, 5.74, 23.88], [2.83, 6.87, 22.71], [0.72, 8.03, 21.31], [0.75, 5.67, 20.15]], "relaxed_positions_A": [[4.19, 2.1, 6.59], [2.08, 0.01, 6.58], [2.09, 2.11, 6.71], [4.19, 2.1, 8.61], [2.09, 20.95, 8.61], [4.19, 0.0, 8.78], [2.09, 2.1, 10.84], [4.19, 2.1, 10.8], [2.09, 0.0, 10.8], [4.18, 0.0, 12.88], [-0.01, 2.1, 12.93], [2.09, 20.95, 12.91], [2.06, 2.1, 14.96], [4.16, 2.1, 15.02], [2.09, 0.0, 15.02], [4.17, 0.04, 17.08], [2.0, 2.1, 16.93], [4.19, 6.29, 6.59], [2.08, 4.2, 6.58], [2.09, 6.3, 6.71], [4.19, 6.29, 8.61], [2.09, 4.18, 8.61], [4.19, 4.19, 8.78], [2.09, 6.29, 10.84], [4.19, 6.29, 10.8], [2.09, 4.2, 10.8], [4.19, 4.19, 12.88], [0.0, 6.29, 12.94], [2.09, 4.19, 12.91], [2.13, 6.29, 14.98], [0.03, 6.28, 15.03], [2.09, 4.2, 15.02], [4.07, 4.14, 17.09], [2.2, 6.33, 16.95], [4.19, 10.48, 6.59], [2.08, 8.39, 6.58], [2.09, 10.49, 6.71], [4.19, 10.48, 8.61], [2.09, 8.37, 8.61], [4.19, 8.39, 8.78], [2.09, 10.48, 10.84], [4.19, 10.48, 10.8], [2.09, 8.39, 10.8], [4.19, 8.38, 12.88], [-0.0, 10.48, 12.93], [2.09, 8.38, 12.91], [2.07, 10.46, 14.99], [4.16, 10.47, 15.02], [2.09, 8.39, 15.02], [0.28, 8.26, 17.22], [1.97, 10.55, 16.94], [4.19, 14.67, 6.59], [2.08, 12.58, 6.58], [2.09, 14.68, 6.71], [4.19, 14.67, 8.61], [2.09, 12.57, 8.61], [4.19, 12.58, 8.78], [2.09, 14.67, 10.84], [4.19, 14.67, 10.8], [2.09, 12.58, 10.8], [4.18, 12.58, 12.88], [-0.01, 14.67, 12.93], [2.08, 12.57, 12.92], [2.08, 14.68, 14.99], [4.17, 14.68, 15.02], [2.09, 12.58, 15.0], [4.11, 12.55, 17.0], [2.03, 14.66, 16.94], [4.19, 18.86, 6.59], [2.08, 16.77, 6.58], [2.09, 18.87, 6.71], [4.19, 18.86, 8.61], [2.09, 16.76, 8.61], [4.19, 16.77, 8.78], [2.09, 18.86, 10.84], [4.19, 18.86, 10.8], [2.09, 16.77, 10.8], [4.19, 16.77, 12.88], [0.0, 18.86, 12.93], [2.09, 16.77, 12.91], [2.11, 18.86, 14.98], [0.01, 18.87, 15.03], [2.09, 16.77, 15.02], [0.16, 16.82, 17.14], [2.13, 18.85, 16.95], [2.84, 2.29, 29.22], [0.74, 3.43, 27.88], [0.74, 1.08, 26.56], [2.83, 2.3, 23.92], [0.74, 3.39, 22.73], [2.84, 4.51, 21.3], [2.9, 2.12, 20.18], [0.74, 19.75, 29.22], [2.83, 20.89, 27.88], [2.84, 18.54, 26.56], [0.79, 19.77, 23.96], [2.88, 20.87, 22.78], [0.78, 1.0, 21.33], [0.74, 19.55, 20.25], [2.84, 16.26, 29.22], [0.74, 17.4, 27.88], [0.74, 15.05, 26.56], [2.83, 16.25, 24.0], [0.73, 17.36, 22.84], [2.84, 18.47, 21.43], [2.78, 16.12, 20.27], [0.74, 12.77, 29.22], [2.83, 13.91, 27.88], [2.84, 11.55, 26.56], [0.72, 12.74, 24.01], [2.82, 13.86, 22.84], [0.7, 15.0, 21.42], [0.77, 12.63, 20.32], [2.84, 9.28, 29.22], [0.74, 10.41, 27.88], [0.74, 8.06, 26.56], [2.84, 9.23, 23.96], [0.75, 10.36, 22.82], [2.86, 11.5, 21.42], [2.8, 9.16, 20.22], [0.74, 5.78, 29.22], [2.83, 6.92, 27.88], [2.84, 4.57, 26.56], [0.73, 5.76, 23.91], [2.82, 6.88, 22.75], [0.71, 8.03, 21.34], [0.74, 5.66, 20.19]], "largest_force_eV_per_A": 0.033}, "run_times": ["structure search with the learned potential PET-MAD and D3 (127 atoms): 193 s on 16 vCPUs (AMD EPYC).", "r²SCAN+rVV10 relaxation of a slab in our DFT code, 7 runs (42 to 127 atoms): 83 to 786 s each on 16 vCPUs (AMD EPYC, Intel Xeon).", "r²SCAN+rVV10 single point of a slab in our DFT code, 7 runs (42 to 127 atoms): 41 to 270 s each on 16 vCPUs (AMD EPYC)."]}